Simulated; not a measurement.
{"formula": "RbBiMnI6", "space_group": "P312", "property": "magnetic ground state among collinear orders", "method": {"name": "r²SCAN+U+rVV10 (U = 1.7 eV on Mn)", "program": "dft", "known_error": "On oxides and halides with a U in our tests, it told rightly whether a magnet has a net moment or is an antiferromagnet in 158 of 184, missed measured ordered moments by 0.3 μB on average, and gave an order to 10 of 11 that really have none. Its competing phases and elements may have used any of our builds. Put on one zero, their energies agreed within 0.13 meV per atom in nine of ten, but about one magnetic run in fifty ended in another state."}, "notes": ["The moments are spins alone, and a site's is that within a sphere whose radius is about 0.4 of its atom's shortest bond.", "The values with spin–orbit coupling rest on a further run, with no atom moved and the spins started along c. All the others leave it out.", "In our tests on five chlorides and bromides, the gap in r²SCAN with a U was up to 1.5 eV too narrow.", "With spin–orbit coupling a gap in r²SCAN+U+rVV10 is usually too narrow, so it needn't be nearer the real one than the gap without."], "caution": "Some of these results are doubtful; see the notes after them.", "structure": {"cell": {"a": 7.744, "c": 7.7}, "sites": [["Rb", "1a", 0, 0, 0], ["Bi", "1d", "1/3", "2/3", 0.5], ["Mn", "1f", "2/3", "1/3", 0.5], ["I", "6l", 0.3797, 0.016, 0.2741]], "relaxed_in": "r²SCAN+U+rVV10 (U = 1.7 eV on Mn)", "starting_structure": "a calculated one from the Alexandria database"}, "values": {"magnetic_order": "antiferromagnetic", "kind_of_order_is_decided_in_this_method": true, "net_moment_μB_per_formula_unit": 0.0, "site_moments_μB": {"Mn": [4.63, -4.63]}, "with_spin_orbit": {"sizes_of_spin_moments_μB": {"Mn": 4.63}}, "without_it_on_the_same_k_points": {"sizes_of_spin_moments_μB": {"Mn": 4.63}}, "list_of_orders": [{"order": "the ground state's order (spins opposed in all of the Mn–Mn pairs at 7.70 Å and 2/3 at 7.74 Å)", "energy_meV_per_magnetic_atom": -0.5}, {"order": "spins opposed in none of the Mn–Mn pairs at 7.70 Å and 2/3 at 7.74 Å", "energy_meV_per_magnetic_atom": -0.5}, {"order": "spins opposed in all of the Mn–Mn pairs at 7.70 Å and none at 7.74 Å", "energy_meV_per_magnetic_atom": -0.2}, {"order": "parallel spins", "energy_meV_per_magnetic_atom": 0}]}, "ground_state": {"method": "r²SCAN+U+rVV10", "program": "dft", "energy_above_hull_meV_per_atom": 41}, "notes_on_the_results": {"notes": ["By their coarse meshes of k-points, the list's energies can be several meV off.", "Spins are opposed in all of the Mn–Mn pairs at 7.70 Å and in 2/3 at 7.74 Å. The spins form alternating (101) layers, 5.1 Å apart. With its spins parallel, the net moment is 5.00 μB per formula unit, which counts the spin outside the spheres too. The spins lie 7.7 Å or more apart and hardly couple, so they would be paramagnetic at all but the lowest temperatures.", "This is the lowest state found from four collinear starts. The list's distances and energies, per Mn, are from rougher runs with fewer k-points, on the structure relaxed from parallel spins. With the full k-points, and relaxed only where that promised a gain, this state lies 0.5 meV per Mn below parallel spins. Relaxing this order promised next to no gain, so its structure is the one to which the parallel start relaxed.", "The ground state's band edges weren't searched for again with spin–orbit coupling, so its gap with that may be too wide."]}}